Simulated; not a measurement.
{"material": "amorphous SiO₂/largely crystalline HfO₂ with an oxide layer of 75% Sr and 25% Mg", "family": "dipole layers between amorphous silica and largely crystalline hafnia", "design": {"dopant": "Mg", "codopant": "Sr", "share": 75}, "added_cations_1e14_per_cm2": {"Mg": 1.81, "Sr": 5.44}, "method": "Learned potentials made this structure. NEP89 quenched the two films, and PET-MAD relaxed them, and then, with every mass set to 25 u, melted the middle of the stack at 5000 K, held it at 3200 K for 4.5 ps, cooled it to 1400 K in 9 ps and then to 100 K, and relaxed it. r²SCAN at 500 eV (PAW, Γ point, dipole correction) then relaxed it for up to 12 steps, towards 0.12 eV/Å. Atoms tagged 0 stayed where the potentials put them, and those tagged 2 moved as one body. The undoped stacks' and crystalline oxides' values were calculated beforehand in the DFT code, with the same PAW files. A threshold shift is the vacuum step of a blank, which is the same stack with a layer of HfO₂, less this stack's.", "check_against_measurements": "This method missed its check: for six elements, differences between mean shifts were 0.32 V off, where 0.25 was allowed and predicting no change gives 0.44. That supports a large change's direction, and not its size. The other quantities are unchecked. Measured with Sr alone, in other stacks: the most negative of five caps of unknown dose (Kirsch et al., Applied Physics Letters, 2008), whose shifts were 0.25 to 0.6 V in size (Sivasubramani et al., VLSI Symposium 2007).", "limits": "There is no silicon channel, gate metal or fixed charge, and the layer was put at the interface by hand. The potentials have no explicit long-range electrostatics. PET-MAD's energies favour large dipoles more than r²SCAN's do, so it probably exaggerates differences between layers. The slab's free faces can set its gap. The melt's height is fixed by an assumed volume for each oxide, which the added thickness mostly repeats.", "note": "This is one small glass. Its step scatters from glass to glass by 0.6 to 1.2 V, depending on the layer, so only the mean of many is a prediction. A state's shares are as the DFT code divides it among the atoms, and another division would give other shares.", "zero_of_the_shifts": "The blank only adds HfO₂ to HfO₂, which should shift nothing, yet its vacuum step lies 0.26 ± 0.05 V from that of the stack with no layer, for an unknown cause. So the zero of these shifts is unsure by about that much, and those from the blank were mostly more negative than the measured ones.", "threshold_shift_of_all_cells_V": {"mean": -1.016, "standard_error": 0.078, "cells": 127, "mean_from_the_stack_with_no_layer": -0.744}, "r2SCAN": {"vacuum_step_hafnia_less_silica_eV": -0.809, "slab_gap_eV": 4.19, "highest_filled_state_shares": {"O": 0.94, "Si": 0.02, "Hf": 0.02, "Mg": 0.01, "Sr": 0.01}, "lowest_empty_state_shares": {"O": 0.39, "Si": 0.0, "Hf": 0.61, "Mg": 0.0, "Sr": 0.0}, "threshold_shift_V": -0.573, "largest_force_left_eV_per_angstrom": 0.09, "dopants": {"Mg": {"effective_coordination_number": 3.3, "oxygen_bond_angstrom": 1.949, "share_of_its_oxygens_on_Si": 0.71, "share_of_its_oxygens_on_Hf": 0.43}, "Sr": {"effective_coordination_number": 5.55, "oxygen_bond_angstrom": 2.605, "share_of_its_oxygens_on_Si": 0.41, "share_of_its_oxygens_on_Hf": 0.76}}, "Si_O_Si_bridges": 41, "oxygens_on_one_Si": 14, "O_O_bonds": 0}, "structure_from_the_learned_potentials": {"cell_angstrom": [10.5, 10.5, 29.0], "elements": "O O O O O O O O Si O Si O O O Si O Si O O Si O Si O O Si Si Si O O O Si O O O Si O Si O O O Si O O O O O O O O Si Si Si Si O Si O O O O Si O O Si O Si O Si O O O Si Si Hf O O Hf Hf O O O O Hf O O O O O Hf O Hf O O O O Hf O O Hf O Hf O Hf O O O O O O Hf O O O O Hf Hf Hf O Hf O O Hf O O O Hf O Hf O O O Hf Hf O O Hf O Hf O O O Hf O Hf O Mg Sr Sr O O O Sr O Sr Sr O Mg O O O Sr", "tags": "0010101011011011001010000001111001010101011010001010001011110011101010112121222212122121111211212112121222112222121121221121221221221121111212111111111111111111", "positions_angstrom": [[5.346, 7.885, 5.592], [6.791, 5.822, 5.993], [8.79, 1.859, 10.261], [0.037, 2.566, 6.808], [6.208, 8.812, 12.535], [3.437, 4.273, 8.227], [5.338, 4.115, 14.444], [1.665, 0.792, 5.84], [1.292, 8.391, 12.89], [9.847, 10.154, 9.384], [1.586, 2.216, 6.602], [7.369, 4.842, 10.133], [1.904, 9.743, 10.197], [2.336, 8.826, 7.338], [8.403, 0.474, 9.476], [1.756, 3.493, 10.08], [7.77, 0.373, 6.441], [4.191, 5.452, 5.968], [7.382, 4.122, 12.759], [1.474, 7.513, 7.815], [3.695, 1.948, 12.339], [8.383, 5.905, 6.262], [7.542, 0.557, 8.036], [5.347, 9.317, 7.788], [9.937, 8.491, 6.052], [5.214, 8.133, 8.903], [2.143, 9.734, 5.977], [1.151, 5.36, 11.946], [5.235, 0.204, 10.984], [3.986, 8.164, 9.917], [0.358, 9.991, 10.644], [5.153, 6.782, 7.988], [8.458, 3.424, 8.127], [10.135, 3.419, 11.795], [2.932, 2.97, 9.042], [1.218, 2.215, 13.975], [5.375, 6.476, 6.39], [0.421, 0.909, 11.465], [8.534, 5.994, 7.887], [2.555, 7.833, 11.952], [9.028, 3.075, 6.629], [8.96, 1.477, 13.109], [9.997, 4.933, 9.719], [8.937, 9.77, 6.142], [10.335, 4.277, 16.236], [9.098, 7.178, 5.515], [3.725, 9.862, 5.536], [1.899, 6.135, 7.035], [7.746, 10.219, 10.754], [8.52, 4.809, 8.997], [6.347, 9.518, 11.11], [2.922, 4.879, 6.796], [5.168, 9.394, 6.16], [10.449, 7.977, 7.506], [9.581, 1.924, 11.703], [0.84, 8.941, 5.273], [6.389, 8.326, 9.967], [1.834, 9.726, 13.675], [0.136, 8.792, 11.75], [0.573, 4.389, 10.83], [6.382, 10.398, 5.727], [2.355, 1.893, 7.988], [2.477, 8.224, 10.37], [4.078, 2.142, 9.736], [6.738, 3.318, 14.106], [8.192, 1.866, 5.932], [4.748, 1.76, 11.151], [2.261, 3.598, 6.004], [1.625, 7.256, 9.405], [8.988, 4.465, 5.777], [1.377, 4.318, 16.795], [6.44, 4.371, 11.405], [3.978, 2.422, 23.302], [9.203, 1.712, 16.464], [2.689, 4.175, 23.672], [5.858, 5.913, 15.498], [1.312, 4.173, 22.202], [0.19, 9.424, 21.906], [7.97, 5.917, 21.711], [7.964, 9.418, 21.711], [1.443, 1.027, 19.763], [3.974, 9.422, 23.303], [6.536, 7.847, 20.028], [5.443, 5.922, 21.904], [5.128, 7.672, 23.723], [3.948, 4.295, 19.422], [2.716, 9.422, 21.719], [8.433, 3.511, 17.068], [7.785, 3.977, 15.194], [0.372, 8.425, 18.593], [7.515, 9.219, 17.547], [7.934, 7.67, 23.664], [6.687, 0.518, 20.014], [4.27, 1.59, 18.921], [1.311, 7.674, 22.204], [0.808, 7.462, 14.103], [2.683, 0.672, 23.674], [7.842, 9.276, 19.487], [1.412, 7.528, 20.055], [3.98, 5.922, 23.3], [1.913, 8.845, 17.417], [6.563, 4.173, 22.197], [4.123, 6.946, 19.171], [10.375, 7.674, 23.727], [5.13, 4.172, 23.725], [2.686, 7.675, 23.675], [10.102, 7.908, 16.724], [9.482, 2.887, 18.723], [9.223, 9.422, 23.295], [2.72, 5.926, 21.719], [0.192, 2.424, 21.906], [5.439, 9.424, 21.907], [1.364, 4.19, 20.165], [9.225, 2.423, 23.296], [2.65, 2.641, 19.583], [8.113, 7.334, 17.087], [5.126, 0.673, 23.727], [0.11, 1.349, 18.108], [7.933, 0.674, 23.66], [10.373, 0.673, 23.724], [0.883, 9.037, 15.624], [9.751, 9.859, 14.735], [7.936, 4.175, 23.673], [5.169, 4.777, 17.103], [6.556, 0.674, 22.195], [7.966, 2.431, 21.712], [6.068, 2.336, 19.398], [0.195, 5.925, 21.911], [10.377, 4.171, 23.726], [9.825, 10.127, 18.916], [1.309, 0.673, 22.202], [9.224, 5.921, 23.298], [1.685, 2.89, 17.736], [7.95, 5.384, 17.856], [6.559, 7.674, 22.194], [2.498, 4.292, 15.662], [2.553, 5.83, 19.545], [1.491, 5.578, 17.855], [6.063, 7.081, 17.211], [2.718, 2.42, 21.72], [5.67, 5.741, 18.738], [5.44, 2.424, 21.906], [10.226, 1.304, 14.807], [6.58, 4.22, 20.017], [2.101, 1.013, 12.799], [7.324, 10.05, 14.444], [3.073, 4.41, 13.28], [5.964, 2.821, 11.217], [4.646, 6.812, 14.347], [6.441, 1.772, 14.337], [4.076, 9.308, 19.503], [6.718, 2.512, 17.613], [4.351, 2.715, 16.264], [9.697, 5.348, 13.943], [0.944, 0.504, 16.35], [5.046, 7.198, 12.528], [9.075, 7.571, 19.111], [5.28, 5.436, 11.704], [7.729, 6.806, 15.179], [9.348, 5.106, 19.847]]}, "structure_after_r2SCAN": {"cell_angstrom": [10.5, 10.5, 29.0], "elements": "O O O O O O O O Si O Si O O O Si O Si O O Si O Si O O Si Si Si O O O Si O O O Si O Si O O O Si O O O O O O O O Si Si Si Si O Si O O O O Si O O Si O Si O Si O O O Si Si Hf O O Hf Hf O O O O Hf O O O O O Hf O Hf O O O O Hf O O Hf O Hf O Hf O O O O O O Hf O O O O Hf Hf Hf O Hf O O Hf O O O Hf O Hf O O O Hf Hf O O Hf O Hf O O O Hf O Hf O Mg Sr Sr O O O Sr O Sr Sr O Mg O O O Sr", "tags": "0010101011011011001010000001111001010101011010001010001011110011101010112121222212122121111211212112121222112222121121221121221221221121111212111111111111111111", "positions_angstrom": [[5.346, 7.885, 5.592], [6.791, 5.822, 5.993], [8.785, 1.878, 10.221], [0.037, 2.566, 6.808], [6.238, 8.83, 12.507], [3.437, 4.273, 8.227], [5.308, 4.156, 14.305], [1.665, 0.792, 5.84], [1.295, 8.439, 12.827], [9.877, 10.196, 9.318], [1.586, 2.216, 6.602], [7.356, 4.892, 10.089], [1.924, 9.762, 10.136], [2.336, 8.826, 7.338], [8.424, 0.485, 9.451], [1.774, 3.513, 10.084], [7.77, 0.373, 6.441], [4.191, 5.452, 5.968], [7.363, 4.172, 12.661], [1.474, 7.513, 7.815], [3.756, 1.965, 12.323], [8.383, 5.905, 6.262], [7.542, 0.557, 8.036], [5.347, 9.317, 7.788], [9.937, 8.491, 6.052], [5.214, 8.133, 8.903], [2.143, 9.734, 5.977], [1.122, 5.442, 11.874], [5.295, 0.226, 10.932], [3.997, 8.164, 9.923], [0.383, 10.035, 10.58], [5.153, 6.782, 7.988], [8.458, 3.424, 8.127], [10.143, 3.456, 11.742], [2.932, 2.97, 9.042], [1.256, 2.289, 13.884], [5.375, 6.476, 6.39], [0.438, 0.955, 11.396], [8.534, 5.994, 7.887], [2.548, 7.851, 11.915], [9.028, 3.075, 6.629], [8.963, 1.535, 13.042], [10.009, 4.941, 9.669], [8.937, 9.77, 6.142], [10.301, 4.329, 16.056], [9.098, 7.178, 5.515], [3.725, 9.862, 5.536], [1.899, 6.135, 7.035], [7.803, 10.198, 10.725], [8.52, 4.809, 8.997], [6.389, 9.532, 11.085], [2.922, 4.879, 6.796], [5.168, 9.394, 6.16], [10.449, 7.977, 7.506], [9.597, 1.962, 11.642], [0.84, 8.941, 5.273], [6.402, 8.324, 9.953], [1.878, 9.772, 13.584], [0.144, 8.843, 11.686], [0.578, 4.425, 10.79], [6.382, 10.398, 5.727], [2.355, 1.893, 7.988], [2.478, 8.241, 10.34], [4.065, 2.121, 9.72], [6.714, 3.368, 13.998], [8.192, 1.866, 5.932], [4.783, 1.77, 11.119], [2.261, 3.598, 6.004], [1.634, 7.254, 9.396], [8.988, 4.465, 5.777], [1.332, 4.415, 16.634], [6.413, 4.404, 11.33], [3.968, 2.525, 23.101], [9.163, 1.787, 16.335], [2.679, 4.278, 23.471], [5.847, 5.969, 15.341], [1.303, 4.277, 22.001], [0.181, 9.527, 21.704], [7.96, 6.02, 21.51], [7.955, 9.522, 21.51], [1.424, 1.12, 19.592], [3.965, 9.525, 23.101], [6.492, 7.952, 19.816], [5.434, 6.026, 21.703], [5.119, 7.775, 23.522], [3.922, 4.395, 19.249], [2.707, 9.525, 21.518], [8.393, 3.583, 16.93], [7.744, 4.069, 15.068], [0.321, 8.55, 18.458], [7.494, 9.32, 17.334], [7.925, 7.774, 23.462], [6.651, 0.622, 19.814], [4.229, 1.701, 18.7], [1.302, 7.778, 22.003], [0.788, 7.525, 14.034], [2.674, 0.775, 23.472], [7.789, 9.395, 19.285], [1.378, 7.613, 19.872], [3.971, 6.025, 23.099], [1.906, 8.948, 17.33], [6.554, 4.277, 21.996], [4.077, 7.043, 18.927], [10.366, 7.778, 23.526], [5.121, 4.276, 23.523], [2.677, 7.778, 23.474], [10.084, 8.025, 16.588], [9.459, 2.995, 18.576], [9.214, 9.525, 23.094], [2.711, 6.029, 21.517], [0.183, 2.528, 21.705], [5.43, 9.528, 21.706], [1.344, 4.292, 19.968], [9.215, 2.526, 23.094], [2.619, 2.746, 19.395], [8.093, 7.416, 16.919], [5.117, 0.777, 23.525], [0.071, 1.448, 17.978], [7.924, 0.778, 23.458], [10.364, 0.776, 23.522], [0.904, 9.124, 15.522], [9.8, 9.958, 14.607], [7.926, 4.279, 23.471], [5.164, 4.84, 16.934], [6.547, 0.777, 21.993], [7.957, 2.534, 21.51], [6.016, 2.44, 19.223], [0.186, 6.028, 21.71], [10.368, 4.275, 23.524], [9.759, 10.246, 18.781], [1.3, 0.777, 22.001], [9.215, 6.024, 23.096], [1.644, 2.994, 17.563], [7.932, 5.477, 17.684], [6.549, 7.777, 21.992], [2.485, 4.428, 15.535], [2.521, 5.937, 19.345], [1.409, 5.68, 17.686], [6.044, 7.165, 17.027], [2.709, 2.523, 21.519], [5.639, 5.834, 18.563], [5.431, 2.528, 21.705], [10.25, 1.407, 14.714], [6.565, 4.316, 19.819], [2.132, 1.073, 12.732], [7.368, 10.12, 14.414], [3.064, 4.542, 13.181], [5.982, 2.849, 11.116], [4.592, 6.829, 14.203], [6.429, 1.822, 14.224], [4.015, 9.403, 19.271], [6.687, 2.587, 17.452], [4.28, 2.782, 16.108], [9.662, 5.455, 13.825], [0.938, 0.597, 16.25], [5.049, 7.241, 12.41], [9.029, 7.681, 18.938], [5.239, 5.462, 11.596], [7.717, 6.887, 15.008], [9.348, 5.229, 19.658]]}, "run_times": ["melt and quench of 2 cells with the learned potential PET-MAD, 64 runs (160 atoms): 2,063 to 6,401 s each on 4 vCPUs (AMD EPYC, Intel Xeon).", "r²SCAN relaxation, 127 runs (160 atoms): 87 to 799 s each on 16 vCPUs (AMD EPYC, Intel Xeon).", "HSE06 single point, 4 runs (160 atoms): 402 to 529 s each on 16 vCPUs (AMD EPYC)."]}